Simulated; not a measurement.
{"formula": "NpSnBr5", "space_group": "P2_1/m", "property": "effective masses", "method": {"name": "r²SCAN+rVV10 without spin–orbit coupling or phonons, as the bare bands' conductivity masses, averaged over each edge's carriers at 300 K", "program": "The DFT code and BoltzTraP2 26.3.1"}, "notes": ["A carrier's mass is the harmonic mean over directions.", "The distance to the next band is the least at one k-point, among the states within 0.1 eV of the edge.", "A density-of-states mass is that of one band with both spins which would hold as many carriers.", "The moments are held in their order, which a real crystal may have lost at 300 K. Another order, even of nearly the same energy, can halve or double a heavy mass.", "Values are capped at 50 mₑ. A heavier mass is only rough, and the interpolation's noise can make it far too light.", "In reality an actinide's 5f bands are much changed by spin–orbit coupling and by correlation, which are left out, so the figures for any edge that is made of them are only a rough guide.", "Coordinates of k are in the reciprocal axes of the conventional cell.", "The remaining notes are on the crystal's structure and ground state.", "A partly filled 5f shell has several states in r²SCAN, and a calculation can end in one that is up to 0.1 eV per atom above the lowest, with another gap and another ranking of the magnetic orders.", "The ground state's moments on neptunium are the spins alone, without the orbital moments that spin–orbit coupling brings. The real moments on neptunium, and their order, may be quite different, or they may vanish.", "r²SCAN puts the filled 5f levels of neptunium too high and the empty ones too low, so the real gap may be much wider than r²SCAN's, as it was by 1.5 to 2 eV in our tests of three dioxides.", "With spin–orbit coupling a gap in r²SCAN+rVV10 is usually too narrow, so it needn't be nearer the real one than the gap without.", "r²SCAN+rVV10 can choose the wrong magnetic order, or give one to a crystal that really has none."], "caution": "Some of these results are doubtful; see the notes after them.", "values": {"electron_mass_mₑ": 34, "electron_masses_by_direction_mₑ": {"along b": 14, "at 18° from a": "over 50", "at 18° from the normal to the ab plane": "over 50"}, "electron_mass_within_layers_mₑ": 25, "electron_density_of_states_mass_mₑ": 13, "effective_density_of_conduction_states_at_300_K_per_cm3": 1.2e+21, "conduction_bottom_at": "zone-boundary point k = (0.5, 0, 0.5)", "distance_to_the_next_conduction_band_of_its_spin_eV": 0.0, "distance_to_the_conduction_bottom_of_the_other_spin_eV": 0.11, "hole_mass_mₑ": 8.5, "hole_masses_by_direction_mₑ": {"along b": 3.0, "at 2° from a": "over 50", "at 2° from the normal to the ab plane": "over 50"}, "hole_mass_within_layers_mₑ": 5.8, "hole_density_of_states_mass_mₑ": 9.1, "effective_density_of_valence_states_at_300_K_per_cm3": 6.9e+20, "valence_top_at": "zone-boundary point k = (0.5, 0, 0.5)", "distance_to_the_next_valence_band_of_its_spin_eV": 0.0, "distance_to_the_valence_top_of_the_other_spin_eV": 1.07}, "structure": {"cell": {"a": 7.755, "b": 4.343, "c": 13.476, "beta": 89.19}, "sites": [["Np", "2e", 0.0832, 0.25, 0.1531], ["Sn", "2e", 0.5829, 0.25, 0.6367], ["Br", "2e", 0.1378, 0.25, 0.7797], ["Br", "2e", 0.1414, 0.25, 0.373], ["Br", "2e", 0.4465, 0.25, 0.1746], ["Br", "2e", 0.6587, 0.25, 0.4298], ["Br", "2e", 0.81, 0.25, 0.9879]], "relaxed_in": "r²SCAN+rVV10", "starting_structure": "a calculated one from the Alexandria database"}, "ground_state": {"method": "r²SCAN+rVV10", "program": "dft", "energy_above_hull_meV_per_atom": 57, "magnetic_order": "ferromagnetic", "kind_of_order_is_decided_in_this_method": false}, "notes_on_the_results": {"notes": ["Electrons, whose edge lies at the zone-boundary point k = (0.5, 0, 0.5): 14.1 mₑ along b, 88 at 18° from a and 190 at 18° from the normal to the ab plane, with a harmonic mean of 34.2. Within the layers the mass runs from 14.1 mₑ along b to 120 along [101], with a harmonic mean of 25.1, or 22.0 with the heavier counted as 50. Their density-of-states mass, that of one band with both spins which would hold as many carriers as all their valleys do, is 13.4 mₑ. At the edge's own wavevector, the next band of its spin lies 0.05 eV higher. Among the states within 0.1 eV of the edge, that vertical distance falls to zero. The other spin's edge lies about 0.11 eV higher.", "Holes, whose edge lies at the zone-boundary point k = (0.5, 0, 0.5): 2.95 mₑ along b, 86 at 2° from a and 240 at 2° from the normal to the ab plane, with a harmonic mean of 8.45. Within the layers the mass runs from 2.95 mₑ along b to 160 along [101], with a harmonic mean of 5.79, or 5.57 with the heavier counted as 50. Their density-of-states mass, that of one band with both spins which would hold as many carriers as all their valleys do, is 9.14 mₑ. At the edge's own wavevector, the next band of its spin lies 0.05 eV lower. Among the states within 0.1 eV of the edge, that vertical distance falls to zero. The other spin's edge lies about 1.07 eV lower.", "HSE06 puts the valence top near k = (0, 0.15, 0), so the holes' masses may differ from these.", "The remaining notes are on the crystal's structure and ground state.", "Its orders lie further apart than couplings of spins could put them, mostly by their fillings of the 5f orbitals, so the order is in doubt."], "on_the_method": {"known_error": "We have no test on magnets or on bands as narrow as its electrons' and holes', whose masses depend strongly on the functional, and whose real carriers often hop as small polarons."}}, "run_times": {"this_property": ["r²SCAN+rVV10 single point with band energies, 6 runs (14 atoms, 96 k-points, spin-polarised): from 3.7 min (bands at 320 k-points) to 7.4 min (bands at 1 k-point) on 16 vCPUs, summing to 32 min.", "BoltzTraP2, band interpolation and Boltzmann transport (14 atoms, 18 bands, 501 irreducible k-points): 6 s on 4 vCPUs (Intel Xeon).", "Together these used 8.7 vCPU-hours."]}}